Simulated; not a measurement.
{"formula": "Fr2UO2S2", "space_group": "C2/m", "property": "spin–orbit splittings at the band edges", "method": {"name": "r²SCAN with spin–orbit coupling", "program": "dft", "known_error": "In our tests on 11 semiconductors with no atom heavier than tellurium, r²SCAN's split-off energies were typically 5% under the measured ones (in Carrier and Wei, arXiv:cond-mat/0403409), while its gaps are usually too narrow, and its spin splittings have had only one test against measurement (Sakano et al., arXiv:1205.3005)."}, "notes": ["The bands, and so the gap, were made self-consistent with spin–orbit coupling, with no atom moved.", "The crystal has an inversion, which with time reversal keeps every level twofold, so no band's spins are split.", "Coordinates of k are in the reciprocal axes of the conventional cell.", "The remaining notes are on the crystal's structure and ground state.", "Nearly all the compounds of Fr from which the hull is built are copies of like elements' compounds, so a missing competing phase is likelier than usual.", "The gap in r²SCAN+rVV10 is typically 20 to 30% too narrow, by our tests.", "With spin–orbit coupling a gap in r²SCAN+rVV10 is usually too narrow, so it needn't be nearer the real one than the gap without."], "values": {"r²SCAN_gap_without_the_coupling_eV": 1.65, "r²SCAN_gap_with_the_coupling_eV": 1.29, "valence_top_at": "zone-boundary point k = (0, 0, 0.5)", "conduction_bottom_at": "zone-boundary point k = (0.5, 0.5, 0)", "valence_spin_splitting_meV": 0, "valence_spin_splitting_coefficient_α_eV_Å": 0, "conduction_spin_splitting_meV": 0, "conduction_spin_splitting_coefficient_α_eV_Å": 0}, "structure": {"cell": {"a": 13.663, "b": 4.139, "c": 7.924, "beta": 118.46}, "sites": [["Fr", "4i", 0.1751, 0, 0.686], ["U", "2a", 0, 0, 0], ["O", "4i", 0.1468, 0, 0.0607], ["S", "4i", 0.4617, 0, 0.7512]], "relaxed_in": "r²SCAN+rVV10", "starting_structure": "a guess, made by putting other elements into another crystal's structure, with its cell estimated from like compounds, by learned potentials and a fit to DFT's volumes"}, "ground_state": {"method": "r²SCAN+rVV10", "program": "dft", "energy_above_hull_meV_per_atom": 0, "magnetic_order": "none"}, "notes_on_the_results": {"notes": ["Without the coupling, neither edge is a threefold level that lies clear of the other bands, so no split-off energy is given."]}, "run_times": {"this_property": ["r²SCAN single point, 2 runs (7 atoms): 16 s (48 k-points) and 40 s (189 k-points) on 4 vCPUs (Intel Xeon).", "r²SCAN single point with band energies, 3 runs (7 atoms, 48 k-points): from 20 s (bands at 11 k-points) to 48 s (bands at 106 k-points) on 4 vCPUs (Intel Xeon), summing to 90 s.", "r²SCAN+SOC single point with band energies (7 atoms, 48 k-points, with a search for the band edges over many further k-points): 2.5 min on 16 vCPUs (Intel Xeon).", "Together these used 50 vCPU-minutes."]}}